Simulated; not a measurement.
{"formula": "Y2NiCu3", "space_group": "Pmm2", "property": "optical response and colour of a metal", "method": {"name": "r²SCAN", "program": "dft", "known_error": "In our tests on 21 metals, its reflectance near 633 nm missed the measured one by 4 percentage points in the median, but by 19 to 28 in copper, TiN and AuAl₂, and in an earlier test by 38 in VN."}, "notes": ["The spectrum is that of independent particles, without local fields or spin–orbit coupling. The free electrons' damping isn't calculated, but taken as 0.1 eV. The transitions between bands are smeared by 0.1 eV, and their lifetimes, which would smooth peaks and dips, are left out.", "A reflectance is a flat surface's at normal incidence, and the colour is that of its mirror reflection in daylight. They and ε are means over polarisations. The film is free-standing and has that mean ε, and the sunlight is AM1.5G. The sphere is far smaller than the wavelength, and a value for a range is a mean over photon energy.", "r²SCAN puts the filled d bands of Cu too high, so any transitions from them begin too low, in a true metal by some tenths of an eV.", "The lowest plasmon is taken as the first energy at which ε₁ rises through zero with an ε₂ under 2, or under 5 if that zero is sharp. The strongest peak of energy loss can lie far higher. Over 8 eV ε₁ often grazes zero, so the plasmon can be many eV wide, and another zero could have counted. Its energy hasn't been tested against measurement."], "values": {"unscreened_plasma_energy_of_free_electrons_eV": 4.84, "least_unscreened_plasma_energy_over_polarisations_eV": 4.14, "polarisation_of_plasmon_and_onset": "along b", "lowest_plasmon_eV": 12.57, "interband_onset_eV": null, "reflectance_percent": {"450 nm": 56, "550 nm": 56, "633 nm": 61, "650 nm": 63}, "permittivity_at_633_nm": {"ε1": -7.8, "ε2": 14}, "interband_ε2": {"0.5 eV": 68, "0.75 eV": 58, "1 eV": 42, "1.25 eV": 26, "1.5 eV": 19, "2 eV": 13, "3 eV": 10, "5 eV": 4.6}, "plasmonic_quality_−ε1/ε2_at_633_nm": 0.58, "colour_CIELAB": {"L*": 80, "a*": 3, "b*": 2, "C*": 4}, "sunlight_absorbed_by_an_opaque_piece_percent": 33, "daylight_through_a_10_nm_film_percent": 32, "width_of_hyperbolic_range_eV": 0.0, "absorption_of_a_small_sphere_in_water_um2_per_um3": {"400 to 700 nm": 21, "700 to 1350 nm": 4.7}, "mean_interband_ε2_from_800_to_2500_nm": 41}, "structure": {"cell": {"a": 3.627, "b": 4.146, "c": 7.137}, "sites": [["Y", "1a", 0, 0, 0], ["Y", "1b", 0, 0.5, 0.4822], ["Ni", "1c", 0.5, 0, 0.3215], ["Cu", "1c", 0.5, 0, 0.6546], ["Cu", "1d", 0.5, 0.5, 0.1583], ["Cu", "1d", 0.5, 0.5, 0.8232]], "relaxed_in": "r²SCAN", "starting_structure": "a calculated one from the Alexandria database"}, "ground_state": {"method": "r²SCAN", "program": "dft", "energy_above_hull_meV_per_atom": 20, "magnetic_order": "none"}, "notes_on_the_results": {"notes": ["The free electrons' plasma energy is 4.84 eV (4.1 along a, 5.3 along b and 5.0 along c). The plasmon is given for light polarised along b, where the crystal conducts best. That polarisation's ε₁ first rises through zero at 6.31 eV, but with an ε₂ of 3.5 that is too damped to count as a plasmon. With such a loss a zero counts only if its width is under a fifth of its energy, and this one's width is 3.49 eV. The lowest zero that is sharp, or has little loss, is the plasmon at 12.57 eV.", "Up to 8 eV, the mean ε₂ of the transitions between bands has a local peak of 4.0 at 6.5 eV. For light polarised along b, the ε₂ of the transitions between bands is already over 1 at 0.3 eV, the lowest energy that is looked at, so no onset is given. A clear window, in which it stays under 1 just above the plasmon, is looked for only where the plasmon lies under 5 eV.", "At 633 nm, depending on the polarisation, it reflects 58% along a, 62% along b and 64% along c, a contrast of 6 points.", "The absorption of a small sphere of it in water has no strong, clear peak between 0.5 and 5 eV, but rises to 104 μm² per μm³ by 5 eV. The sphere's plasmon needs ε₁ near −3.5 and a small ε₂.", "From 6.32 eV to 6.45 eV, ε₁ is negative for one polarisation and positive for another, and that is the widest of several such stretches. But to count as hyperbolic it has to be larger in size than ε₂ in both, and no such range is 0.05 eV wide. Within that stretch it comes nearest at 6.40 eV, where ε is −1.1 + 3.6i along a, 0.12 + 3.8i along b and −0.16 + 3.7i along c."]}, "run_times": {"this_property": ["r²SCAN single point with independent-particle optics (6 atoms, 540 k-points, 270-point k-mesh for the optics, 99 bands, k·p interpolation between the k-points): 91 s on 4 vCPUs (AMD EPYC)."]}}